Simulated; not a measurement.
{"formula": "Sc2FePd9", "space_group": "P4/mmm", "property": "electric field gradients and quadrupole couplings", "method": {"name": "r²SCAN", "program": "our DFT code", "known_error": "In our tests on 74 crystals, none a known magnet or with a U, 83 quadrupole couplings lay typically 10% from the measured ones, but small ones can be far off, and in four salts with nearly degenerate d orbitals Fe's Mössbauer splittings were mostly 1.6 to 3 times too large."}, "notes": ["The gradients are for atoms at rest. Vzz is the tensor's principal value of largest size. A coupling is the size of eQVzz/h, for the isotope's tabulated quadrupole moment Q (Stone, IAEA, INDC(NDS)-0833, 2021). A site's number counts its element's sites in the structure's order.", "The gradients are those of the magnetic state, whose order, uneven filling of the orbitals or slight distortion can give a site a gradient or an asymmetry that the structure's symmetry forbids. Where it makes a site's atoms differ, the largest is given. An NQR line leaves out the hyperfine field of that order, which would split it.", "The remaining notes are on the crystal's structure and ground state.", "r²SCAN puts the magnetic metals Cr, Fe and Co too low in energy beside many of their compounds, so one that has been made can seem unstable, most of all where that element is among its competing phases.", "r²SCAN can give a metal moments that are too large, or that the real one lacks, and can choose the wrong order."], "caution": "Some of these results are doubtful; see the notes after them.", "values": {"sites": {"Sc": {"Vzz_1e21_V_per_m2": 0.01}, "Fe": {"Vzz_1e21_V_per_m2": -0.54, "asymmetry": 0.0}, "Pd1": {"Vzz_1e21_V_per_m2": -2.53, "asymmetry": 0.0, "isotope": "105Pd", "quadrupole_coupling_size_MHz": 40.4, "highest_NQR_line_MHz": 12.1}, "Pd2": {"Vzz_1e21_V_per_m2": -8.22, "asymmetry": 0.12, "isotope": "105Pd", "quadrupole_coupling_size_MHz": 131, "highest_NQR_line_MHz": 39.2}, "Pd3": {"Vzz_1e21_V_per_m2": -9.05, "asymmetry": 0.0, "isotope": "105Pd", "quadrupole_coupling_size_MHz": 144, "highest_NQR_line_MHz": 43.3}, "Pd4": {"Vzz_1e21_V_per_m2": -5.0, "asymmetry": 0.08, "isotope": "105Pd", "quadrupole_coupling_size_MHz": 79.8, "highest_NQR_line_MHz": 23.9}}}, "structure": {"cell": {"a": 3.938, "c": 11.81}, "sites": [["Sc", "2g", 0, 0, 0.3302], ["Fe", "1a", 0, 0, 0], ["Pd", "1c", 0.5, 0.5, 0], ["Pd", "2e", 0, 0.5, 0.5], ["Pd", "2h", 0.5, 0.5, 0.3302], ["Pd", "4i", 0, 0.5, 0.159]], "relaxed_in": "r²SCAN", "starting_structure": "a calculated one from the Alexandria database"}, "ground_state": {"method": "r²SCAN", "program": "our DFT code", "energy_above_hull_meV_per_atom": 10, "magnetic_order": "ferromagnetic", "kind_of_order_is_decided_in_this_method": false}, "notes_on_the_results": {"notes": ["The gradient at Pd1, Pd2, Pd3 and Pd4 is what is left of large parts that cancel. In our repeats of gradients over 0.3 × 10²¹ V/m² that passed our other checks, our DFT code's and VASP's sizes differed by over a quarter at 3 of 36 sites of Pd and 12 of 55 of Pt.", "At Fe, Pd1, Pd2, Pd3 and Pd4, a coarser mesh of k-points may change the gradient by up to a quarter, or by 0.04 × 10²¹ V/m² where it is small.", "At Sc the asymmetry comes out as 0.00, with Vzz along c, and 45Sc's coupling and highest NQR line as 0.06 and 0.013 MHz. Only Vzz is given as a value, and it shows only that the gradient is near zero, since in a metal so small a one may be mostly the k-mesh's noise.", "The remaining notes are on the crystal's structure and ground state.", "The magnetic order is undecided, since the lowest states are too close to rank with confidence."]}, "run_times": {"this_property": ["Our DFT code, r²SCAN single point with electric field gradients, 2 runs (12 atoms, spin-polarised): 34 s (486 k-points) and 43 s (1,014 k-points) on 16 vCPUs (AMD EPYC)."]}}